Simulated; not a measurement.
{"formula": "FrGd2F7", "space_group": "Cmmm", "property": "electric field gradients and quadrupole couplings", "method": {"name": "r²SCAN", "program": "dft", "known_error": "In our tests on 74 crystals, none a known magnet or with a U, 83 quadrupole couplings lay typically 10% from the measured ones, but small ones can be far off, and in four salts with nearly degenerate d orbitals Fe's Mössbauer splittings were mostly 1.6 to 3 times too large."}, "notes": ["The gradients are for atoms at rest. Vzz is the tensor's principal value of largest size. A coupling is the size of eQVzz/h, for the isotope's tabulated quadrupole moment Q (Stone, IAEA, INDC(NDS)-0833, 2021). A site's number counts its element's sites in the structure's order.", "Spin–orbit coupling is left out, which can move the gradients at and beside Gd. In our tests it moved some heavy elements' by next to nothing, and Bi's in Bi₂Se₃ by over half.", "The gradient at Gd is less sure than the known error says: in our tests on three metals, Gd's was 0.4 to 1.6 times the measured one.", "We haven't compared a gradient at Fr with measurement, so the known error doesn't cover it.", "The gradients are those of the magnetic state, whose order, uneven filling of the orbitals or slight distortion can give a site a gradient or an asymmetry that the structure's symmetry forbids. Where it makes a site's atoms differ, the largest is given. An NQR line leaves out the hyperfine field of that order, which would split it.", "The remaining notes are on the crystal's structure and ground state.", "Nearly all the compounds of Fr from which the hull is built are copies of like elements' compounds, so a missing competing phase is likelier than usual.", "The gap of a halide in r²SCAN is typically 25 to 35% too narrow, by our tests.", "With spin–orbit coupling a gap in r²SCAN is usually too narrow, so it needn't be nearer the real one than the gap without.", "r²SCAN can choose the wrong magnetic order, or give one to a crystal that really has none."], "caution": "Some of these results are doubtful; see the notes after them.", "values": {"sites": {"Fr": {"Vzz_1e21_V_per_m2": -21.6, "asymmetry": 0.78}, "Gd": {"Vzz_1e21_V_per_m2": 6.89, "asymmetry": 0.74, "Vzz_axis": "along c (towards a neighbouring F)", "isotope": "155Gd", "quadrupole_coupling_size_MHz": 212, "highest_NQR_line_MHz": 115}, "F1": {"Vzz_1e21_V_per_m2": 4.08, "asymmetry": 0.95}, "F2": {"Vzz_1e21_V_per_m2": 3.0, "asymmetry": 0.12}, "F3": {"Vzz_1e21_V_per_m2": 1.99, "asymmetry": 0.95}}}, "structure": {"cell": {"a": 7.139, "b": 11.801, "c": 4.487}, "sites": [["Fr", "2a", 0, 0, 0], ["Gd", "4j", 0, 0.3086, 0.5], ["F", "2c", 0.5, 0, 0.5], ["F", "4i", 0, 0.2989, 0], ["F", "8q", 0.1886, 0.1494, 0.5]], "relaxed_in": "r²SCAN", "starting_structure": "a guess, made by putting other elements into another crystal's structure, with its cell estimated from like compounds, by learned potentials and a fit to DFT's volumes"}, "ground_state": {"method": "r²SCAN", "program": "dft", "energy_above_hull_meV_per_atom": 0, "magnetic_order": "antiferromagnetic", "kind_of_order_is_decided_in_this_method": false}, "notes_on_the_results": {"notes": ["Where the asymmetry is near 1, Vzz's sign and axis say little.", "The remaining notes are on the crystal's structure and ground state.", "The magnetic order is undecided, since the lowest states are too close to rank with confidence.", "The gap depends on the order: in r²SCAN and on the same k-points, another state, with a net moment of 14.0 μB per formula unit, has a gap that is 0.08 eV narrower."]}, "run_times": {"this_property": ["r²SCAN single point with electric field gradients (20 atoms, 128 k-points, spin-polarised): 34 s on 16 vCPUs (Intel Xeon)."]}}